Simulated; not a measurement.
{"step": "Si2H6* + Cl* → SiH3SiH2* + HCl*", "face": "tetragonal MoSi₂(110)", "about": "Part of a network of reactions for the thermal atomic layer deposition of MoSi2 on itself. The slab was cut from the crystal at rev-vdW-DF2's lattice (a = 3.215, c = 7.867 Å), and is 6.8 Å thick, with its lowest 50% of atoms held and Mo and Si outermost. In rev-vdW-DF2 its surface energy is 8% above that of the lowest face that was tried, (112), at chemical potentials midway between those of the film's equilibria with its two neighbouring solids. In rev-vdW-DF2's tests of this slab with Cl, CO and an adatom, a finer k-mesh than the energies' moved an energy of adsorption by up to 0.005 eV (0.2%), a wider cell (where the site was the same) by 0.007 eV (0.3%), and more held layers by 0.04 eV (2.1%), where the percentages are of those energies' mean size. The film is taken to be this form of the crystal, though it may grow in another, or be amorphous.", "method": "Plane-wave PAW DFT in our DFT code. rev-vdW-DF2 made the structures and vibrations, from starts that learned potentials proposed, and r²SCAN+rVV10, optB88-vdW and RPBE are single points on those structures. optB88-vdW is close kin to rev-vdW-DF2, so their agreement shows little, and RPBE has no dispersion, so it binds large fragments too weakly. A star marks what is adsorbed. Each fragment is alone in its cell on a clean face, where a film that grows is crowded and rough. Energies are electronic, with no zero-point energy unless they say so. The slab is Mo28Si56, with its lowest 42 atoms held, in a cell of 1.25 nm² by 22.5 Å, with a dipole correction. Its k-mesh is 2×2 shifted for structures and 3×3 for energies, which are extrapolated from a Gaussian smearing of 0.2 eV. Each energy had a search for lower electronic states. rev-vdW-DF2's also tested for a magnet, and the other methods have spin only where it found one. Wavenumbers are with the slab held still, so by the reduced mass the stretch of a bond to one of its atoms is too low, by up to about half where that atom is much the lighter. Reactants and products are each at their lowest found, and apart, from runs that aren't among those timed here. For a metal complex that any cycle doses, a whole silane, H2, O2, O3 and N2O, that is only among the forms in which it lands from the gas. Atoms count as bonded within 1.22 times the sum of their covalent radii plus 0.1 Å, and hollows of different stacking aren't told apart.", "search": "The learned potential PET-MAD began 18 scans and 40 guesses with the bonds half made, and refined the lowest, which it also tried at 24 other places. Another learned potential climbed from 32 copies of the lowest tops. DFT tried 3 of the lowest paths, and a lower one may exist. Moves between sites and conformers are taken to be faster than the step. One calculator jumped between all these structures, which is the likely cause of any warning on its trajectory's energy.", "known_errors": ["Against 15 barriers of small molecules on Ru, Rh, Ir and NiAl, derived from measurements (three are those of functionals that match molecular beams, one of them RPBE), the mean absolute error was 0.41 eV (46% of the mean size) in rev-vdW-DF2, 0.50 (55%) in r²SCAN+rVV10, 0.35 (39%) in optB88-vdW and 0.16 (18%) in RPBE. On average rev-vdW-DF2 put the 7 from the gas 0.56 eV (77%) too low, the 5 splittings on the surface 0.29 eV (31%) too low and the 3 recombinations 0.28 eV (22%) too high. In rev-vdW-DF2, 29 differences between them of over 0.2 eV (0.87 on average) were 58% off, and 86% had the right sign. So rev-vdW-DF2 missed our pass mark (0.2 eV and 25%, with differences under 50% off and 85% right in sign). RPBE met it. Trends between faces are barely tested. No measured case had a halogen, a precursor or a large ligand, or was on Mo or a silicide.", "A random 162 steps were searched again on PET-MAD alone, about three times as hard and from another seed. In rev-vdW-DF2 its top was over 0.1 eV lower (about 14% of a typical barrier) in 24, and that much higher in 11. Only 10 of the lower ones were converged saddles that lead to the products, and those were at most 0.5 eV lower.", "As a test of the program alone, VASP made r²SCAN+rVV10 single points on the same structures for 1099 steps of smaller fragments without spin. Its barriers differed from our DFT code's by a mean 0.004 eV (0.6% of their mean size), and by at most 0.03."], "outcome": "The top is a saddle that was converged on DFT's forces, with a negative curvature along its mode. DFT relaxations from its two sides gave the structures before and after it. Those could stop at 0.05 eV/Å, so either may be a shelf and no true minimum.", "top_above_the_reactants_eV": {"rev-vdW-DF2": 1.09, "r²SCAN+rVV10": 1.19, "optB88-vdW": 1.16, "RPBE": 1.13, "range": "0.10 eV, 9% of their mean size (0.10 eV without RPBE)"}, "rates": {"about": "By transition-state theory, at kT/h over the highest in free energy of the top and the two sides, with no tunnelling, diffusion or count of equivalent paths. Where two fragments meet, a constant is per site, and is to be multiplied by both coverages. The adsorbate's atoms vibrate harmonically on a rigid slab, with imaginary modes and those under 50 cm⁻¹ raised to that, which understates the entropy of what is loosely bound.", "°C": [200, 300, 400], "forward": {"rev-vdW-DF2_zero_point_change_to_the_top_eV": -0.05, "rev-vdW-DF2_prefactor_over_the_top_at_300_°C_per_s": "5.1e+12", "log10_rate_constant_per_s": {"rev-vdW-DF2": [1.5, 3.5, 4.9], "r²SCAN+rVV10": [0.5, 2.7, 4.2], "optB88-vdW": [0.9, 3.0, 4.5], "RPBE": [1.1, 3.2, 4.6], "range": [1.0, 0.8, 0.7], "range_without_RPBE": [1.0, 0.8, 0.7]}}, "backward": {"rev-vdW-DF2_zero_point_change_to_the_top_eV": -0.02, "rev-vdW-DF2_prefactor_over_the_top_at_300_°C_per_s": "2.6e+12", "log10_rate_constant_per_s": {"rev-vdW-DF2": [10.2, 10.6, 10.9], "r²SCAN+rVV10": [8.7, 9.4, 9.8], "optB88-vdW": [10.8, 11.1, 11.3], "RPBE": [10.2, 10.6, 10.9], "range": [2.1, 1.7, 1.5], "range_without_RPBE": [2.1, 1.7, 1.5]}}}, "in_rev-vdW-DF2": {"apart": {"Si2H6*": "Si to 1 Mo and 1 Si (×2); H to 1 Mo (×2)", "Cl*": "Cl to 1 Mo", "HCl*": "Cl to 1 Mo", "SiH3SiH2*": "Si to 1 Mo and 2 Si; H to 1 Mo (×2); Si to 1 Mo and 1 Si"}, "along_the_path": {"before": {"eV_against_the_top_on_the_structures_mesh": -1.1, "parting_Si1–H3_Å": 1.5, "forming_H3–Cl9_Å": 3.49, "bonded": "Si to 1 Mo and 1 Si (×2); H to 1 Mo (×2); Cl to 1 Mo"}, "top": {"eV_against_the_top_on_the_structures_mesh": 0.0, "parting_Si1–H3_Å": 2.56, "forming_H3–Cl9_Å": 1.33, "bonded": "Si to 1 Mo and 2 Si; H to 1 Mo (×2); Si to 1 Mo and 1 Si; Cl to 1 Mo"}, "after": {"eV_against_the_top_on_the_structures_mesh": -0.02, "parting_Si1–H3_Å": 2.57, "forming_H3–Cl9_Å": 1.34, "bonded": "Si to 1 Mo and 2 Si; H to 1 Mo (×2); Si to 1 Mo; Cl to 1 Mo"}}, "at_the_top": {"bonds_to_the_slab_Å": {"Si1–Si(s)": [2.4, 2.83], "Si1–Mo(s)": [2.54], "H4–Mo(s)": [1.82], "Si5–Mo(s)": [2.63], "Si5–Si(s)": [2.9], "H7–Mo(s)": [1.79], "Cl9–Mo(s)": [2.64]}, "own_bonds_Å": {"Si1–H2": 1.52, "Si1–H4": 1.77, "Si1–Si5": 2.37, "Si5–H6": 1.51, "Si5–H7": 1.75, "Si5–H8": 1.5, "H3–Cl9": 1.33}, "bader_charge_e": -0.49, "bader_charges_e": {"Si1": 0.76, "H2": -0.64, "H3": 0.29, "H4": -0.45, "Si5": 1.63, "H6": -0.64, "H7": -0.46, "H8": -0.66, "Cl9": -0.32}, "work_function_eV": {"clean": 4.45, "with_it": 4.51}, "d_band_centre_of_the_bonded_atoms_when_clean_eV": -0.11, "largest_move_of_a_slab_atom_Å": 0.2, "wavenumbers_cm-1": "62i 64 96 143 144 155 204 218 289 347 376 399 415 449 467 642 679 700 903 911 962 1531 1613 1975 2038 2067 2361", "structure_Å": "Si1 0.00 0.00 2.09; H2 0.26 0.87 3.31; H3 -1.48 1.98 2.73; H4 1.74 0.02 1.75; Si5 -1.89 -1.38 2.39; H6 -2.55 -0.58 3.49; H7 -3.48 -1.52 1.66; H8 -1.69 -2.76 2.97; Cl9 -2.01 3.19 2.57; Si(s) -1.27 0.70 0.18; Si(s) -0.31 -1.92 0.03; Mo(s) 1.40 0.13 -0.03; Mo(s) -2.91 -1.38 -0.04; Mo(s) -2.05 3.15 -0.07"}}, "run_times": ["a search for a fragment's poses with the learned potential PET-MAD (92 atoms): 414 s on 16 vCPUs (AMD EPYC).", "a search for a step's saddles with the learned potential PET-MAD (93 atoms): 2,944 s on 16 vCPUs (Intel Xeon).", "rev-vdW-DF2 search for a saddle and its ends in our DFT code, with the learned potential PET-MAD choosing the steps (93 atoms): 2,497 s on 16 vCPUs (Intel Xeon).", "rev-vdW-DF2 relaxation of a slab in our DFT code (84 atoms): 23 s on 16 vCPUs (AMD EPYC).", "rev-vdW-DF2 single point on a slab in our DFT code, with a search for lower electronic states, 3 runs (84 to 93 atoms): 35 to 324 s each on 16 vCPUs (AMD EPYC, Intel Xeon).", "r²SCAN+rVV10 single point on a slab in our DFT code, with a search for lower electronic states, 2 runs (84 to 93 atoms): 195 to 251 s each on 16 vCPUs (AMD EPYC, Intel Xeon).", "optB88-vdW single point on a slab in our DFT code, with a search for lower electronic states, 2 runs (84 to 93 atoms): 52 to 63 s each on 16 vCPUs (AMD EPYC, Intel Xeon).", "RPBE single point on a slab in our DFT code, with a search for lower electronic states, 2 runs (84 to 93 atoms): 60 to 101 s each on 16 vCPUs (Intel Xeon).", "searches for saddles and their ends with a learned potential, and not DFT (93 atoms): 31 s on one shared H100.", "rev-vdW-DF2 force constants of an adsorbate by finite differences in our DFT code, 2 runs (93 atoms): 590 to 1,208 s each on 16 vCPUs (Intel Xeon)."]}